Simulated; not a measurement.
{"formula": "Ba8Mg2Au", "space_group": "C2/m", "property": "relaxed structure and formation energy", "method": {"name": "r²SCAN", "program": "dft", "known_error": "On alloys and other crystals with few anions or none in our tests, it missed measured formation enthalpies by 0.05 eV per atom and volumes by 1.5% on average. Its competing phases and elements may have used any of our builds. Put on one zero, their energies agreed within 0.13 meV per atom in nine of ten, but about one magnetic run in fifty ended in another state."}, "notes": ["The values with spin–orbit coupling rest on a further run, with no atom moved and the spins started along c. All the others leave it out.", "The hull is built from a list of measured and predicted phases of these elements, in the same method. Most of those were relaxed by a learned potential and then loosely by DFT, which in a few left the potential's cell as it was.", "In our tests the cohesive energies of 22 transition metals missed by 0.4 eV per atom on average, and a compound carries its elements' errors in proportion.", "The states at the Fermi level are averaged over about 0.1 eV.", "A label such as Ba1 counts that element's sites, in the structure's order.", "The formation energy is relative to bcc Ba, hcp Mg and fcc Au.", "Our list of phases has no other structure of this formula, so none was compared.", "r²SCAN can give a metal moments that are too large, or that the real one lacks, and can choose the wrong order."], "caution": "Some of these results are doubtful; see the notes after them.", "structure": {"cell": {"a": 21.944, "b": 6.192, "c": 8.197, "beta": 107.08}, "sites": [["Ba", "4i", 0.0911, 0, 0.4115], ["Ba", "4i", 0.1454, 0, 0.9501], ["Ba", "4i", 0.2889, 0, 0.709], ["Ba", "4i", 0.4782, 0, 0.2052], ["Mg", "4i", 0.3166, 0, 0.2781], ["Au", "2a", 0, 0, 0]], "relaxed_in": "r²SCAN", "before_relaxation": {"source": "a calculated one from the Alexandria database", "space_group": "C2/m", "cell": {"a": 21.729, "b": 6.189, "c": 8.254, "beta": 106.93}, "sites": [["Ba", "4i", 0.0912, 0, 0.42], ["Ba", "4i", 0.1515, 0, 0.9637], ["Ba", "4i", 0.2904, 0, 0.6993], ["Ba", "4i", 0.4748, 0, 0.2037], ["Mg", "4i", 0.3165, 0, 0.2768], ["Au", "2a", 0, 0, 0]]}}, "values": {"formation_energy_eV_per_atom": -0.148, "energy_above_hull_meV_per_atom": 37, "cohesive_energy_eV_per_atom": 2.25, "band_gap_eV": 0.0, "states_at_fermi_level_per_eV_per_atom": 0.81, "unenhanced_sommerfeld_coefficient_mJ_per_K2_per_mol_of_atoms": 1.9, "density_g_per_cm3": 4.19, "volume_Å3_per_atom": 48.39, "magnetic_order": "ferromagnetic", "kind_of_order_is_decided_in_this_method": false, "net_moment_μB_per_formula_unit": 1.6, "formation_energy_with_spin_orbit_eV_per_atom": -0.149, "band_gap_with_spin_orbit_eV": 0.0, "states_at_fermi_level_with_spin_orbit_per_eV_per_atom": 0.81, "dimensions_of_bonding": 3, "is_polar": false, "nearest_neighbours_Å": {"Ba–Au": 3.33, "Ba–Mg": 3.76}, "neighbours": {"Ba1": "1 Au at 3.38 Å, 7 Ba at 4.01 to 4.36 Å and 2 Mg at 4.14 Å", "Ba2": "1 Au at 3.33 Å, 3 Mg (2 at 3.83 and 1 at 3.93 Å) and 7 Ba at 4.07 to 4.29 Å", "Ba3": "3 Mg (1 at 3.76 and 2 at 3.89 Å) and 8 Ba at 4.14 to 4.56 Å [1 more Mg at 4.52 Å]", "Ba4": "2 Au at 3.62 Å, 6 Ba (5 at 3.76 to 4.07 and 1 at 4.64 Å) and 1 Mg at 3.77 Å", "Mg": "9 Ba at 3.76 to 4.14 Å", "Au": "8 Ba (2 at 3.33, 2 at 3.38 and 4 at 3.62 Å) [cube]"}, "energy_above_that_mixture_meV_per_atom": 37}, "notes_on_the_results": {"notes": ["DFT reaches this structure both by itself and after a learned potential has taken the relaxation's first steps. No distortion of lower symmetry was looked for, except any that an order of spins or orbitals brings, so the crystal may be unstable against one.", "A rougher run with slight opposed spins ended close enough in energy to parallel spins that those may not be the lowest, so the kind of order isn't decided."]}, "run_times": {"relaxation_and_ground_state": ["The learned potential PET-MAD, first guess at the structure, which DFT may not use (11 atoms): 13 s on 4 vCPUs (AMD EPYC).", "r²SCAN single point, 2 runs (11 atoms, spin-polarised): 34 s (20 k-points) and 42 s (24 k-points) on 4 vCPUs (AMD EPYC).", "r²SCAN single point, 10 runs (light settings): from 7 s (11 atoms, 100 k-points) to 3.3 min (22 atoms, 60 k-points, spin-polarised) on 16 vCPUs (AMD EPYC), summing to 12 min.", "r²SCAN relaxation, 5 runs (11 atoms): from 20 s (36 k-points, spin-polarised, 3 steps) to 71 s (200 k-points, spin-polarised, 2 steps) on 16 vCPUs (AMD EPYC), summing to 3.4 min.", "r²SCAN single point with band energies (11 atoms, 200 k-points, bands at 142 k-points, spin-polarised): 87 s on 16 vCPUs (AMD EPYC).", "r²SCAN single point with density of states (11 atoms, 48 k-points, 384-point k-mesh for the density of states, spin-polarised): 39 s on 16 vCPUs (AMD EPYC).", "r²SCAN+SOC single point with density of states (11 atoms, 48 k-points, 384-point k-mesh for the density of states): 2.4 min on 16 vCPUs (AMD EPYC).", "Together these used 5.5 vCPU-hours."]}}